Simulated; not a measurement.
{"material": "amorphous HfO₂", "defect": "Cl in place of O", "method": "These results are calculated by density functional theory, in the hybrid HSE06 unless a key names another functional. The film is modelled by 6 periodic cells, with no surface, which were chosen from 12 for a low energy and a wide gap. First the learned potential PET-MAD-S 1.6 quenched them from the melt at about 70 K/ps, with springs to keep hot anions from pairing. r²SCAN then aged each by keeping whichever of over 100 local disturbances lowered it, and r²SCAN+rVV10 relaxed it to zero stress. Plain r²SCAN then relaxed its atoms once more. Each site is a random O atom of a cell. The film only relaxes about the defect, and isn't melted or annealed with it, so an impurity that was there during growth may be bonded otherwise. Our plane-wave PAW DFT code relaxed each charge at fixed volume and spin, first in r²SCAN (500 eV) from distorted starts and from the neighbouring charges' structures, and then in HSE06 (450 eV) from the best of those, at Γ. Spin–orbit coupling and zero-point motion are left out. Charged cells have Kumagai and Oba's correction, and vertical levels that of Gake et al., both in our own code, with the film's dielectric constants from perturbation theory in r²SCAN, at Γ in one to three of its cells.", "known_error": "In our tests, mostly on vacancies, H and main-group guests in oxides and nitrides, a site's thermodynamic level in HSE06 moved by 0.05 eV in VASP at the same structures (root mean square), by 0.2 in a cell four times as large, and by 0.2 with 60% more starts, which moved a mean of six sites by 0.1. Most hardly moved, and a few by 1 eV or more. Those starts moved HSE06's vertical levels by 0.4 eV, and formation energies in both HSE06 and r²SCAN by 0.2, apart from two sites in Si₃N₄. Where we compared them, HSE06's gaps of such cells lay from about 1.5 eV under measured ones (SiO₂ and AlN) to about 1 over (Nb₂O₅), so whether a level near an edge is in a real film's gap isn't settled.", "check_against_measurements": "In HSE06, eleven vertical levels in amorphous oxides were 0.9 eV from measured absorption, photoemission and detrapping energies (root mean square), which misses our bar of 0.6, though an absorption also has the attraction that these leave out. The error in a change was 1.2 eV, against 2.1 for predicting none. HSE06's thermodynamic levels in two silicate glasses failed against redox potentials in melts: under 80% of pairs were in order, and changes were worse than predicting none. A melt compensates each charge and these cells don't, and the errors follow the defect's charge, by about 1 eV for each unit.", "definitions": "A level is the Fermi level at which two relaxed charges are equal in energy, whatever barrier lies between them. A vertical level keeps the atoms of its first charge, and has no attraction between electron and hole. Each method's edges are its own highest filled and lowest empty levels of the same cell with nothing added. They can be tail states, and they and the film's own traps can lie on the miscoordinated atoms that a fast quench leaves. U is the level at which a charge gains an electron less that at which it loses one. It is given only at sites where every carrier is on or beside the defect, so its mean needn't be the difference of the mean levels. A carrier counts as spread if under about half of it lies in a sphere of 15 atoms' volume. So small a cell can't hold a shallow, hydrogen-like state. A state with no unpaired electron is spin-restricted. Each method has its own state of each charge, which is the lowest that it found, except that one with a spread carrier has to be 0.7 eV lower to count, and one with a carrier trapped elsewhere 0.5 eV. Charges that weren't tried can be lower, as the film itself can trap further carriers. A bond is any contact within 0.45 Å of the covalent radii's sum that no third atom bridges at over 80°. Formation energies have the Fermi level at the method's own valence edge, and exchange atoms with Cl₂ molecules and O₂ molecules. They leave out what the glass itself gained, where undoing the defect shows a gain.", "charges_tried": ["+1", "0", "−1"], "sites": 6, "levels": [{"charges": "+1/0", "above_valence_edge_in_hse06_ev": {"mean": 4.7, "standard_deviation": 0.51, "sites": 6}, "below_conduction_edge_in_hse06_ev": {"mean": 0.92, "standard_deviation": 0.47, "sites": 6}, "above_valence_edge_by_site_in_hse06_ev": [4.91, 3.76, 4.69, 5.23, 4.59, 4.99], "above_valence_edge_where_all_carriers_are_on_or_beside_the_defect_in_hse06_ev": {"mean": 4.91, "standard_deviation": 0.32, "sites": 3}, "above_valence_edge_in_r2scan_ev": {"mean": 3.93, "standard_deviation": 0.5, "sites": 6}, "notes_on_hse06": ["At 3 of the 6 sites the spin changes on the atoms beside the Cl, and hardly on the Cl itself.", "At 3 of the 6 sites a carrier lies mainly on the film's atoms beyond the defect's first neighbours at charge 0, in a trap that the film has anyway or that the defect made."]}, {"charges": "0/−1", "above_valence_edge_in_hse06_ev": {"mean": 4.67, "standard_deviation": 0.52, "sites": 6}, "below_conduction_edge_in_hse06_ev": {"mean": 0.95, "standard_deviation": 0.46, "sites": 6}, "above_valence_edge_by_site_in_hse06_ev": [5.16, 3.69, 4.93, 4.83, 4.49, 4.9], "above_valence_edge_where_all_carriers_are_on_or_beside_the_defect_in_hse06_ev": {"mean": 4.82, "standard_deviation": 0.34, "sites": 3}, "above_valence_edge_in_r2scan_ev": {"mean": 3.81, "standard_deviation": 0.49, "sites": 6}, "notes_on_hse06": ["At 3 of the 6 sites the spin changes on the atoms beside the Cl, and hardly on the Cl itself.", "At 3 of the 6 sites a carrier lies mainly on the film's atoms beyond the defect's first neighbours at charge 0 and −1, in a trap that the film has anyway or that the defect made."]}, {"charges": "+1/−1", "above_valence_edge_in_hse06_ev": {"mean": 4.68, "standard_deviation": 0.5, "sites": 6}, "below_conduction_edge_in_hse06_ev": {"mean": 0.94, "standard_deviation": 0.45, "sites": 6}, "above_valence_edge_by_site_in_hse06_ev": [5.03, 3.73, 4.81, 5.03, 4.54, 4.95], "above_valence_edge_where_all_carriers_are_on_or_beside_the_defect_in_hse06_ev": {"mean": 4.87, "standard_deviation": 0.29, "sites": 3}, "above_valence_edge_in_r2scan_ev": {"mean": 3.87, "standard_deviation": 0.47, "sites": 6}, "notes_on_hse06": ["At 3 of the 6 sites a carrier lies mainly on the film's atoms beyond the defect's first neighbours at charge −1, in a trap that the film has anyway or that the defect made."]}], "vertical_levels": [{"from_charge": "0", "to_charge": "+1", "above_valence_edge_in_hse06_ev": {"mean": 3.66, "standard_deviation": 0.42, "sites": 3}, "below_conduction_edge_in_hse06_ev": {"mean": 1.97, "standard_deviation": 0.5, "sites": 3}, "above_valence_edge_by_site_in_hse06_ev": [3.8, null, null, 3.99, 3.19, null], "notes_on_hse06": ["At 3 of the 6 sites there is no value, as a carrier lay away from the defect, the orbital nearest the gap wasn't the defect's, the changed state wasn't found on it, or a calculation failed. The mean leaves such sites out."]}, {"from_charge": "0", "to_charge": "−1", "above_valence_edge_in_hse06_ev": {"mean": 5.47, "sites": 1}, "below_conduction_edge_in_hse06_ev": {"mean": 0.25, "sites": 1}, "above_valence_edge_by_site_in_hse06_ev": [null, null, null, null, 5.47, null], "notes_on_hse06": ["At 5 of the 6 sites there is no value, as a carrier lay away from the defect, the orbital nearest the gap wasn't the defect's, the changed state wasn't found on it, or a calculation failed. The mean leaves such sites out."]}, {"from_charge": "−1", "to_charge": "0", "above_valence_edge_in_hse06_ev": {"mean": 3.71, "standard_deviation": 0.4, "sites": 3}, "below_conduction_edge_in_hse06_ev": {"mean": 1.92, "standard_deviation": 0.4, "sites": 3}, "above_valence_edge_by_site_in_hse06_ev": [4.17, null, null, 3.42, 3.55, null], "notes_on_hse06": ["At 3 of the 6 sites there is no value, as a carrier lay away from the defect, the orbital nearest the gap wasn't the defect's, the changed state wasn't found on it, or a calculation failed. The mean leaves such sites out."]}], "u_by_charge_in_hse06_ev": {"0": {"mean": -0.08, "standard_deviation": 0.33, "sites": 3}}, "states_in_hse06": [{"charge": "+1", "sites_where_it_is_the_lowest_of_the_charges_tried_somewhere_in_the_gap": 6, "sites_by_unpaired_electrons": {"0": 6}, "bonds_of_the_added_Cl": {"Hf": {"mean_number": 3.8, "mean_length_angstrom": 2.72}}, "formation_energy_in_hse06_ev": {"mean": -0.17, "standard_deviation": 0.71, "sites": 6}, "formation_energy_in_r2scan_ev": {"mean": 0.6, "standard_deviation": 0.74, "sites": 6}}, {"charge": "0", "sites_by_where_its_carriers_lie": {"on or beside the defect": 3, "some trapped elsewhere in the film": 3}, "sites_where_it_is_the_lowest_of_the_charges_tried_somewhere_in_the_gap": 2, "sites_by_unpaired_electrons": {"1": 6}, "sites_by_element_with_most_spin": {"Hf": 6}, "the_guests_spin_and_bonds_are_of": "the 3 of these sites with no carrier elsewhere", "spin_on_the_added_Cl_where_the_state_has_unpaired_electrons": {"mean": 0.06, "standard_deviation": 0.0, "sites": 3}, "bonds_of_the_added_Cl": {"Hf": {"mean_number": 5.3, "mean_length_angstrom": 2.73}}, "formation_energy_in_hse06_ev": {"mean": 4.52, "standard_deviation": 0.55, "sites": 6}, "formation_energy_in_r2scan_ev": {"mean": 4.53, "standard_deviation": 0.49, "sites": 6}}, {"charge": "−1", "sites_by_where_its_carriers_lie": {"on or beside the defect": 3, "some trapped elsewhere in the film": 3}, "sites_where_it_is_the_lowest_of_the_charges_tried_somewhere_in_the_gap": 6, "sites_by_unpaired_electrons": {"0": 6}, "the_guests_spin_and_bonds_are_of": "the 3 of these sites with no carrier elsewhere", "bonds_of_the_added_Cl": {"Hf": {"mean_number": 4.3, "mean_length_angstrom": 2.69}}, "formation_energy_in_hse06_ev": {"mean": 9.19, "standard_deviation": 0.7, "sites": 6}, "formation_energy_in_r2scan_ev": {"mean": 8.34, "standard_deviation": 0.65, "sites": 6}}], "film": {"cells": 6, "atoms_in_a_cell": {"Hf": 36, "O": 72}, "atoms_of_all_its_cells_by_number_of_bonds_in_r2scan": {"Hf": {"5": 4, "6": 77, "7": 113, "8": 20, "9": 2}, "O": {"2": 9, "3": 265, "4": 152, "5": 6}}, "density_in_r2scan_rvv10_g_per_cm3": 9.64, "static_dielectric_constant_in_r2scan": 19.14, "electronic_dielectric_constant_in_r2scan": 4.52, "gap_in_hse06_ev": 5.62, "gap_in_r2scan_ev": 4.49, "cells_found_to_trap_one_hole_stably_with_nothing_added_in_hse06": "6 of 6", "level_of_that_hole_above_valence_edge_in_hse06_ev": {"mean": 1.0, "standard_deviation": 0.14, "sites": 6}, "cells_found_to_trap_one_electron_stably_with_nothing_added_in_hse06": "5 of 5", "level_of_that_electron_above_valence_edge_in_hse06_ev": {"mean": 5.04, "standard_deviation": 0.13, "sites": 5}}, "run_times": ["a batch of r²SCAN relaxations in our DFT code, 82 runs (108 atoms): 16 to 603 s each on 16 vCPUs (AMD EPYC).", "a batch of HSE06 relaxations in our DFT code, 34 runs (2 to 108 atoms): 10 to 966 s each on 16 vCPUs (AMD EPYC).", "a batch of HSE06 single points in our DFT code, 3 runs (108 atoms): 147 to 213 s each on 16 vCPUs (AMD EPYC)."]}